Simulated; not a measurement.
{"formula": "ScMgPd2Al2", "space_group": "P-3m1", "property": "relaxed structure and formation energy", "method": {"name": "r²SCAN", "program": "dft", "known_error": "On alloys and other crystals with few anions or none in our tests, it missed measured formation enthalpies by 0.05 eV per atom and volumes by 1.5% on average. Its competing phases and elements may have used any of our builds. Put on one zero, their energies agreed within 0.13 meV per atom in nine of ten, but about one magnetic run in fifty ended in another state."}, "notes": ["A learned potential took the relaxation's first steps, and DFT finished it. No distortion of lower symmetry was looked for, except any that an order of spins or orbitals brings, so the crystal may be unstable against one.", "The hull is built from a list of measured and predicted phases of these elements, in the same method. Most of those were relaxed by a learned potential and then loosely by DFT, which in a few left the potential's cell as it was.", "In our tests the cohesive energies of 22 transition metals missed by 0.4 eV per atom on average, and a compound carries its elements' errors in proportion.", "The states at the Fermi level are averaged over about 0.1 eV.", "The formation energy is relative to hcp Sc (ferromagnetic in r²SCAN, unlike the real metal; the moments lower that metal by about 40 meV per Sc atom), hcp Mg, fcc Pd (ferromagnetic in r²SCAN, unlike the real metal; the moments lower that metal by about 10 meV per Pd atom) and fcc Al.", "Our list of phases has no other structure of this formula, so none was compared."], "structure": {"cell": {"a": 4.409, "c": 5.989}, "sites": [["Sc", "1a", 0, 0, 0], ["Mg", "1b", 0, 0, 0.5], ["Pd", "2d", "1/3", "2/3", 0.2622], ["Al", "2d", "1/3", "2/3", 0.7312]], "relaxed_in": "r²SCAN", "before_relaxation": {"source": "a calculated one from the Alexandria database", "space_group": "P-3m1", "cell": {"a": 4.435, "c": 6.011}, "sites": [["Sc", "1a", 0, 0, 0], ["Mg", "1b", 0, 0, 0.5], ["Pd", "2d", "1/3", "2/3", 0.2599], ["Al", "2d", "1/3", "2/3", 0.7374]]}}, "values": {"formation_energy_eV_per_atom": -0.72, "energy_above_hull_meV_per_atom": 82, "cohesive_energy_eV_per_atom": 4.24, "band_gap_eV": 0.0, "states_at_fermi_level_per_eV_per_atom": 0.47, "unenhanced_sommerfeld_coefficient_mJ_per_K2_per_mol_of_atoms": 1.11, "density_g_per_cm3": 5.54, "volume_Å3_per_atom": 16.8, "magnetic_order": "none", "dimensions_of_bonding": 3, "is_polar": false, "nearest_neighbours_Å": {"Pd–Al": 2.55, "Mg–Al": 2.9, "Sc–Pd": 2.99}, "neighbours": {"Sc": "6 Pd at 2.99 Å, 2 Mg at 2.99 Å and 6 Al at 3.01 Å", "Mg": "6 Al at 2.90 Å, 6 Pd at 2.92 Å and 2 Sc at 2.99 Å", "Pd": "5 Al (3 at 2.55, 1 at 2.81 and 1 at 3.18 Å), 3 Mg at 2.92 Å and 3 Sc at 2.99 Å", "Al": "5 Pd (3 at 2.55, 1 at 2.81 and 1 at 3.18 Å), 3 Mg at 2.90 Å and 3 Sc at 3.01 Å"}, "shortest_distances_of_other_pairs_Å": {"Al–Al": 3.76, "Pd–Pd": 3.82}, "lowest_mixture_of_other_formulas": [{"formula": "Sc6Pd5Al7", "space_group": "P6_3/mcm", "share_of_atoms": 0.5, "formation_energy_eV_per_atom": -0.864, "structure_is_by_analogy": true}, {"formula": "Mg3Pd2Al", "space_group": "Fd-3m", "share_of_atoms": 0.333, "formation_energy_eV_per_atom": -0.647, "structure_is_by_analogy": true}, {"formula": "PdAl", "space_group": "P2_13", "share_of_atoms": 0.167, "formation_energy_eV_per_atom": -0.926, "structure_is_from": "the Materials Project"}], "energy_above_that_mixture_meV_per_atom": 82}, "notes_on_the_results": {"notes": ["No lower state came from starting with parallel or opposed spins."]}, "run_times": {"relaxation_and_ground_state": ["The learned potential PET-MAD, first guess at the structure, which DFT may not use (6 atoms): 11 s on 4 vCPUs (AMD EPYC).", "r²SCAN single point, 7 runs: from 6 s (6 atoms, 100 k-points, spin-polarised) to 22 s (6 atoms, 384 k-points, spin-polarised, light settings) on 4 vCPUs, summing to 86 s.", "r²SCAN single point, 2 runs (12 atoms, 192 k-points, spin-polarised, light settings): 9 to 11 s each on 16 vCPUs (AMD EPYC).", "r²SCAN relaxation (6 atoms, 525 k-points, 5 steps): 12 s on 4 vCPUs (AMD EPYC).", "r²SCAN relaxation (6 atoms, 972 k-points, 5 steps): 9 s on 16 vCPUs (AMD EPYC).", "r²SCAN single point with band energies (6 atoms, 525 k-points, bands at 231 k-points): 11 s on 4 vCPUs (AMD EPYC).", "Together these used 16 vCPU-minutes."]}}